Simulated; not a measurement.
{"formula": "AgAlSe2", "space_group": "P-4m2", "property": "refractive index and optical absorption", "method": {"name": "r²SCAN+rVV10 by independent particles, moved to HSE06's gap, without excitons, local fields, phonons or spin–orbit coupling", "program": "dft", "known_error": "In our tests on 54 crystals with direct gaps over 1.2 eV, it missed the refractive index measured below the gap by 3% on average, while Abbe numbers were about a quarter too high, and absorption near the edge was often only half the measured."}, "notes": ["The onsets share the error of HSE06's gap. In our tests on 80 compounds of Cu or Ag, HSE06 missed the measured gap by 0.35 eV on average, and was usually too narrow.", "The remaining notes are on the crystal's structure and ground state.", "r²SCAN+rVV10 puts Cu's and Ag's filled d levels too high, so such a compound's gap is typically 0.6 to 1.1 eV too narrow, and can close."], "caution": "Some of these results are doubtful; see the notes after them.", "values": {"refractive_index_at_long_wavelengths": 2.45, "electronic_permittivity": 5.98, "refractive_index_at_589_nm": 2.64, "refractive_index_at_589_nm_by_polarisation": {"across c": 2.61, "along c": 2.7}, "birefringence_at_long_wavelengths": 0.1, "birefringence_at_589_nm": 0.085, "abbe_number": null, "onset_of_direct_absorption_at_1_per_μm_eV": 1.9, "onset_above_band_gap_eV": 0.05, "onset_of_direct_absorption_at_10_per_μm_eV": 3.74, "direct_absorption_at_589_nm_per_μm": 2.2, "efficiency_of_an_ideal_solar_cell_0.5_μm_thick_by_direct_absorption_percent": 23.0}, "measured": ["Measured on AgAlSe2 (chalcopyrite, I-42d): refractive index 2.47."], "structure": {"cell": {"a": 3.921, "c": 6.309}, "sites": [["Ag", "1a", 0, 0, 0], ["Al", "1c", 0.5, 0.5, 0.5], ["Se", "2g", 0, 0.5, 0.2788]], "relaxed_in": "r²SCAN+rVV10", "starting_structure": "a calculated one from the Alexandria database"}, "ground_state": {"method": "r²SCAN+rVV10", "program": "dft", "energy_above_hull_meV_per_atom": 36, "magnetic_order": "none"}, "notes_on_the_results": {"notes": ["Every transition is moved up by 0.54 eV, which makes the least direct gap 1.85 eV, as in HSE06. That is also its band gap.", "The transition across r²SCAN+rVV10's least direct gap, at Γ, is allowed: its Kane energy 2|p|²/m is 3.90 eV, as a mean over polarisations (5.9 across c and 0.00 along c). That is summed over the 2 transitions within about 0.03 eV of the lowest.", "Some polarisation reaches 1 per μm at 1.87 eV, and at 2.52 eV all of them do, a spread of 0.65 eV. By axis, it is first reached at 1.87 eV across c and 2.52 eV along c.", "Up to 9 eV, the mean ε₂, smoothed, has peaks of 11 at 5.7 eV and 9.0 at 6.9 eV.", "Light of 589 nm lies above the direct gap, so the index there is the real part of a complex one, which we haven't tested and which can change fast with the wavelength. The mean index rises by 0.0107 from 656 to 486 nm, for an Abbe number of 152.8, which doesn't count, since the crystal absorbs at or near those wavelengths.", "Sunlight (AM1.5G) offers 18.3 mA/cm² above the band gap of 1.85 eV, of which a film 500 nm thick on a mirror, with no reflection at its front, absorbs 16.1. With only the radiative loss of a perfect absorber with that gap, a film's efficiency would be 23.0%.", "Spin–orbit coupling, which is left out, narrows the band gap by 0.06 eV, and may move the onsets by as much.", "The remaining notes are on the crystal's structure and ground state.", "The crystal lies 36 meV per atom above another structure of this formula, a measured one (COD 1509160) in space group I-42d."]}, "run_times": {"this_property": ["HSE06 single point with band energies (4 atoms, 245 k-points, bands at 2 k-points): 17 s on 16 vCPUs (AMD EPYC).", "r²SCAN+rVV10 single point with independent-particle optics, 2 runs (4 atoms, 150 k-points): 8 s (1 k-point for the optics, 7 empty bands) and 31 s (19 empty bands) on 4 vCPUs (AMD EPYC).", "Together these used 7.1 vCPU-minutes."]}}